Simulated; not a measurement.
{"formula": "Ni2HfSi", "space_group": "P6_3/mmc", "property": "phonon-limited electrical resistivity", "method": {"name": "An attempt at harmonic phonons and their coupling to the electrons by linear response in r²SCAN, without spin–orbit coupling, and then at the Boltzmann equation, whose result our own script scales to the converged plasma energy", "program": "dft", "known_error": "In our tests it gave 0.35 to 1.6 times the measured resistivities of 37 compounds, and typically 0.85 times."}, "notes": ["The DFT code relaxed the crystal again in r²SCAN, where its volume is the same. Linear response gave its harmonic phonons and their coupling to the electrons, on a mesh that stands for a supercell 12 Å wide. The electrons' smearing of 0.4 eV, with which the phonons were calculated, can hide a weak charge-density wave. For the sums over the Fermi surface, the phonons and their coupling were interpolated onto a much denser mesh."], "caution": "Some of these results are doubtful; see the notes after them.", "values": {"resistivity_300K_microohm_cm": null}, "structure": {"cell": {"a": 3.933, "c": 8.043}, "sites": [["Ni", "4f", "1/3", "2/3", 0.5814], ["Hf", "2c", "1/3", "2/3", 0.25], ["Si", "2a", 0, 0, 0]], "relaxed_in": "r²SCAN", "starting_structure": "a calculated one from the Alexandria database"}, "ground_state": {"method": "r²SCAN", "program": "dft", "energy_above_hull_meV_per_atom": 44, "magnetic_order": "ferromagnetic", "kind_of_order_is_decided_in_this_method": false}, "notes_on_the_results": {"notes": ["No value is given. The ground state has moments, which a run in PBEsol didn't keep, and this calculation is of the crystal without them.", "The run's numbers follow all the same. They may be far off.", "By the Boltzmann equation, phonons give a perfect crystal 26.1 μΩ cm at 300 K, as the inverse of its mean conductivity. It is 19.9 in the plane of a and b, and 70.8 along c.", "Carriers, in r²SCAN: a plasma energy of 3.81 eV, 0.77 states per eV per atom at the Fermi level, and a root mean square speed of 0.31 × 10⁶ m/s. The plasma energy is a root mean square over directions. It is 4.33 in the plane of a and b, and 2.44 along c. The density of states is averaged over much less than 0.1 eV, and a mean over that range differs from it.", "Scattering: λ = 0.38, and λ_tr = 0.35 with each collision counted by how much it turns the current. Half of λ_tr comes from phonons under 24.6 meV. The lifetime, by Drude's formula, is 12.9 fs.", "In μΩ cm, the resistivity is 1207 λ_tr over the square of the plasma energy in eV, times 0.92 for how fully 300 K excites the phonons, and times 0.96 for the rest: the current favours the states that scatter least, and the bands change within kT of the Fermi level. With only the temperature and the phonons' excitation changed, as in Ziman's formula, it rises by 0.386% per K at 300 K, and falls to 2.97 μΩ cm at 77 K, where that formula errs high. Half of the resistivity at 77 K comes from phonons under 18.8 meV.", "The mean free path, weighted by the current, is 7.19 nm. A square wire 8 nm wide along a, the best of three directions at right angles, would have 34.4 μΩ cm, if its walls scatter every electron diffusely. Wires in other directions may differ: in our two tests on cubic metals, they gave up to 7% more in NiAl, and about twice as much in ReO₃.", "By Drude's formula, the resistivity is scaled from the plasma energy on the Fermi surface's mesh to the converged one. The mean free path isn't scaled, and its change with the mesh isn't given. With an eighth of the points on the mesh for the Fermi surface, the resistivity comes out within 1%, and the wire's differs by under 1%. The full mesh's density of states is within 3% of the converged one. The phonons' own mesh wasn't refined. At q = (0.5, 0, 0) and q = (0.5, 0, 0.5) in the reciprocal axes of the cell that is given, where a distortion would double the primitive cell, the phonons are merely interpolated, so an instability there could be missed.", "The Fermi level lies on a narrow peak, where the density of states is 33% above its mean over about 0.2 eV either way. The smeared phonons don't feel that peak, and scattering would wash it out, so λ may be too high. Spin fluctuations are left out, and if they are strong here they would add to the resistivity.", "The remaining notes are on the crystal's structure and ground state.", "The magnetic order is undecided, since the lowest states are too close to rank with confidence. DFT often gives a metal weak moments that the real one lacks, so this one's may not be real."]}, "run_times": {"this_property": ["r²SCAN single point, 2 runs (8 atoms): 7 s (108 k-points) and 16 s (1,014 k-points) on 4 vCPUs (Intel Xeon).", "r²SCAN relaxation (8 atoms, 500 k-points, 4 steps): 17 s on 4 vCPUs (Intel Xeon).", "r²SCAN DFPT electron–phonon coupling with its ground state, Boltzmann resistivity and Eliashberg equations (8 atoms, 486 k-points, 18-point q-mesh, 9,216-point fine k- and q-mesh): 22 min on 60 vCPUs (Intel Xeon).", "Together these used 22 vCPU-hours."]}}